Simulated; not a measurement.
{"formula": "BiSb3Te3S3", "space_group": "Cm", "property": "spin–orbit splittings at the band edges", "method": {"name": "r²SCAN with spin–orbit coupling", "program": "dft", "known_error": "In our tests on 11 semiconductors with no atom heavier than tellurium, r²SCAN's split-off energies were typically 5% under the measured ones (in Carrier and Wei, arXiv:cond-mat/0403409), while its gaps are usually too narrow, and its spin splittings have had only one test against measurement (Sakano et al., arXiv:1205.3005)."}, "notes": ["The bands, and so the gap, were made self-consistent with spin–orbit coupling, with no atom moved.", "Coordinates of k are in the reciprocal axes of the conventional cell.", "The remaining notes are on the crystal's structure and ground state.", "The ground state's two gaps alone don't show whether spin–orbit coupling has inverted the bands.", "Without spin–orbit coupling, the gap in r²SCAN+rVV10 of a compound of Pb, Bi or Po can be far wider than the real one, as it is in PbTe and Bi₂Te₃.", "With spin–orbit coupling a gap in r²SCAN+rVV10 is usually too narrow, unless the bands are inverted, so it needn't be nearer the real one than the gap without."], "caution": "Some of these results are doubtful; see the notes after them.", "structure": {"cell": {"a": 20.288, "b": 4.116, "c": 7.189, "beta": 97.54}, "sites": [["Bi", "2a", 0, 0, 0], ["Sb", "2a", 0.1739, 0, 0.3884], ["Sb", "2a", 0.4909, 0, 0.5049], ["Sb", "2a", 0.6637, 0, 0.9106], ["Te", "2a", 0.4063, 0, 0.7968], ["Te", "2a", 0.757, 0, 0.5866], ["Te", "2a", 0.9064, 0, 0.3058], ["S", "2a", 0.0842, 0, 0.715], ["S", "2a", 0.2341, 0, 0.0977], ["S", "2a", 0.5848, 0, 0.1845]], "relaxed_in": "r²SCAN+rVV10", "starting_structure": "a calculated one, made by putting other elements into a structure from the Materials Project or the Crystallography Open Database and relaxing it with the learned potential PET-OMat"}, "values": {"r²SCAN_gap_without_the_coupling_eV": 0.36, "r²SCAN_gap_with_the_coupling_eV": 0.12, "valence_top_at": "near k = (0.04, 0, −0.01)", "conduction_bottom_at": "Γ", "valence_spin_splitting_meV": 15, "valence_spin_splitting_coefficient_α_eV_Å": 0.58, "conduction_spin_splitting_meV": 0, "conduction_spin_splitting_coefficient_α_eV_Å": 0.44}, "ground_state": {"method": "r²SCAN+rVV10", "program": "dft", "energy_above_hull_meV_per_atom": 31, "magnetic_order": "none"}, "notes_on_the_results": {"notes": ["In so narrow a gap the coupling may have inverted the bands, which this calculation doesn't check.", "r²SCAN's gap with the coupling, 0.12 eV, is well under HSE06's with spin–orbit coupling, 0.26, which can make the spin splittings many times too large.", "Without the coupling, neither edge is a threefold level that lies clear of the other bands, so no split-off energy is given.", "Spins at the valence edge: the band's two branches lie 15 meV apart. The edge lies 0.015 Å⁻¹ from Γ, where time reversal makes them meet, and 2.1 meV higher than the band there. Near Γ they part by 2αk, with a linear coefficient α of 0.58 eV Å roughly along [1 0 −3], 0.42 along [0 1 0], and next to nothing at right angles to both. The spins circle round the point at right angles to k, in Rashba's pattern. Their component along any one axis makes up at most 67% of their squared length, with each direction of k weighted by its splitting squared. Rashba's pattern makes up 93% of the spins' squared length, with the same weights.", "Spins at the conduction edge: the band's two branches lie within 1 meV of each other. Near Γ they part by 2αk, with a linear coefficient α of 0.44 eV Å along [0 1 0], 0.17 along [1 0 2], and next to nothing at right angles to both. The spins turn the opposite way to k as k goes round the point, in Dresselhaus's pattern. Their component along any one axis makes up at most 75% of their squared length, with each direction of k weighted by its splitting squared. Rashba's pattern makes up 7% of the spins' squared length, with the same weights.", "The remaining notes are on the crystal's structure and ground state.", "The crystal's relaxation moved far from the starting structure."]}, "run_times": {"this_property": ["r²SCAN single point, 2 runs (10 atoms): 13 s (36 k-points) and 34 s (144 k-points) on 4 vCPUs.", "r²SCAN single point with band energies (10 atoms, 100 k-points, bands at 127 k-points): 41 s on 4 vCPUs (AMD EPYC 9R45).", "r²SCAN single point with band energies (10 atoms, 100 k-points, bands at 5 k-points): 3 s on one H100 GPU.", "r²SCAN+SOC single point with band energies (10 atoms, 60 k-points, with a search for the band edges over many further k-points): 59 s on 16 vCPUs (AMD EPYC).", "Together these used 22 vCPU-minutes and 3 s of an H100."]}}